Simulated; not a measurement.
{"formula": "YNiAs", "space_group": "P-6m2", "property": "relaxed structure and formation energy", "method": {"name": "r²SCAN", "program": "dft", "known_error": "On compounds other than oxides and halides in our tests, it missed measured formation enthalpies by 0.06 eV per atom and volumes by 1.6% on average. Its competing phases and elements may have used any of our builds. Put on one zero, their energies agreed within 0.13 meV per atom in nine of ten, but about one magnetic run in fifty ended in another state."}, "notes": ["A learned potential took the relaxation's first steps, and DFT finished it. No distortion of lower symmetry was looked for, except any that an order of spins or orbitals brings, so the crystal may be unstable against one.", "The hull is built from a list of measured and predicted phases of these elements, in the same method. Most of those were relaxed by a learned potential and then loosely by DFT, which in a few left the potential's cell as it was.", "In our tests the cohesive energies of 22 transition metals missed by 0.4 eV per atom on average, and a compound carries its elements' errors in proportion.", "The states at the Fermi level are averaged over about 0.1 eV.", "The formation energy is relative to hcp Y (ferromagnetic in r²SCAN, unlike the real metal; the moments lower that metal by about 40 meV per Y atom), ferromagnetic fcc Ni and black As (not its usual form).", "The relaxed crystal is itself among the listed phases, one from the Materials Project."], "values": {"formation_energy_eV_per_atom": -1.167, "energy_above_hull_meV_per_atom": 44, "cohesive_energy_eV_per_atom": 5.05, "band_gap_eV": 0.0, "states_at_fermi_level_per_eV_per_atom": 0.48, "unenhanced_sommerfeld_coefficient_mJ_per_K2_per_mol_of_atoms": 1.13, "density_g_per_cm3": 6.75, "volume_Å3_per_atom": 18.24, "magnetic_order": "none", "dimensions_of_bonding": 3, "is_polar": false, "nearest_neighbours_Å": {"Ni–As": 2.31, "Y–Ni": 3.04}, "neighbours": {"Y": "6 Ni at 3.04 Å and 6 As at 3.04 Å [YAs₆ trigonal prism]", "Ni": "3 As at 2.31 Å and 6 Y at 3.04 Å [NiAs₃ trigonal plane]", "As": "3 Ni at 2.31 Å and 6 Y at 3.04 Å"}, "shortest_distances_of_other_pairs_Å": {"Y–Y": 3.93, "Ni–Ni": 3.93}, "lowest_mixture_of_other_formulas": [{"formula": "YAs", "space_group": "Fm-3m", "share_of_atoms": 0.667, "formation_energy_eV_per_atom": -1.816, "structure_is_from": "the Materials Project"}, {"formula": "Ni", "share_of_atoms": 0.333}], "energy_above_that_mixture_meV_per_atom": 44}, "structure": {"cell": {"a": 4.008, "c": 3.933}, "sites": [["Y", "1a", 0, 0, 0], ["Ni", "1d", "1/3", "2/3", 0.5], ["As", "1f", "2/3", "1/3", 0.5]], "relaxed_in": "r²SCAN", "before_relaxation": {"source": "a calculated one from the Materials Project", "space_group": "P-6m2", "cell": {"a": 4.009, "c": 3.936}, "sites": [["Y", "1a", 0, 0, 0], ["Ni", "1d", "1/3", "2/3", 0.5], ["As", "1f", "2/3", "1/3", 0.5]]}}, "notes_on_the_results": {"notes": ["Through its 6 As, Y shares faces with 2 Y, edges with 6 Y and 6 Ni, and corners with 12 Y (Y–As–Y 135°) and 6 Ni. Through its 3 As, Ni shares edges with 6 Y, and corners with 6 Y and 6 Ni (Ni–As–Ni 120°).", "Another structure of this formula, one built by analogy with a form of DyNiAs, in space group P6_3/mmc, lies 5 meV per atom below the crystal. That structure has a formation energy of −1.172 eV per atom and 18.1 Å³ per atom, and is listed with 12 atoms in its primitive cell. On its own mesh of k-points, that structure's gap is zero in r²SCAN.", "No lower state came from starting with parallel or opposed spins."]}, "run_times": {"relaxation_and_ground_state": ["r²SCAN single point, 11 runs: from 7 s (3 atoms, 9×9×9 k-mesh, light settings) to 37 s (6 atoms, 500 k-points, spin-polarised, light settings) on 4 vCPUs (Intel Xeon), summing to 2.7 min.", "r²SCAN relaxation (3 atoms, 810 k-points, 5 steps): 15 s on 4 vCPUs (Intel Xeon).", "r²SCAN relaxation (3 atoms, 17×17×17 k-mesh, 5 steps): 26 s on 16 vCPUs (Intel Xeon).", "r²SCAN single point with band energies (3 atoms, 10×10×10 k-mesh, bands at 288 k-points): 15 s on 4 vCPUs (Intel Xeon).", "Together these used 20 vCPU-minutes."]}}